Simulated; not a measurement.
{"formula": "K3Na(SeO3)2", "space_group": "P-3m1", "property": "refractive index and optical absorption", "method": {"name": "r²SCAN by independent particles, moved to HSE06's gap, without excitons, local fields, phonons or spin–orbit coupling", "program": "dft", "known_error": "In our tests on 54 crystals with direct gaps over 1.2 eV, it missed the refractive index measured below the gap by 3% on average, while Abbe numbers were about a quarter too high, and absorption near the edge was often only half the measured."}, "notes": ["Local fields, which are strong in a molecule or a molecular ion, would lower the index most along its bonds, and can halve the birefringence.", "Coordinates of k are in the reciprocal axes of the conventional cell.", "The remaining notes are on the crystal's structure and ground state.", "The gap in r²SCAN is typically 20 to 30% too narrow, by our tests."], "structure": {"cell": {"a": 5.906, "c": 6.942}, "sites": [["K", "1a", 0, 0, 0], ["K", "2d", "1/3", "2/3", 0.3528], ["Na", "1b", 0, 0, 0.5], ["Se", "2d", "1/3", "2/3", 0.8187], ["O", "6i", 0.1837, 0.8163, 0.7146]], "relaxed_in": "r²SCAN", "starting_structure": "a calculated one from the Alexandria database"}, "values": {"refractive_index_at_long_wavelengths": 1.65, "electronic_permittivity": 2.74, "refractive_index_at_589_nm": 1.68, "refractive_index_at_589_nm_by_polarisation": {"across c": 1.72, "along c": 1.6}, "birefringence_at_long_wavelengths": 0.105, "birefringence_at_589_nm": 0.113, "abbe_number": 40, "onset_of_direct_absorption_at_1_per_μm_eV": 5.75, "onset_above_band_gap_eV": 0.2, "onset_of_direct_absorption_at_10_per_μm_eV": 5.85, "direct_absorption_at_589_nm_per_μm": 0, "efficiency_of_an_ideal_solar_cell_0.5_μm_thick_by_direct_absorption_percent": 0.0}, "ground_state": {"method": "r²SCAN", "program": "dft", "energy_above_hull_meV_per_atom": 1, "magnetic_order": "none"}, "notes_on_the_results": {"notes": ["Every transition is moved up by 0.95 eV, which makes the least direct gap 5.75 eV, as in HSE06. The band gap in HSE06 is 5.55 eV, and without phonons nothing is absorbed between the two.", "The transition across r²SCAN's least direct gap, at a point near k = (0.31, 0.31, 0), is weak: its Kane energy 2|p|²/m is 0.48 eV, as a mean over polarisations (0.72 across c and 0.00 along c). The first transition at that point whose mean Kane energy is 1 eV or more lies 2.55 eV higher. But absorption is strong just above that gap, so the transition across the least direct gap doesn't describe the edge.", "The polarisations' onsets lie close together: their spread, from where one reaches 1 per μm to where all do, is 0.02 eV.", "Up to 13 eV, the mean ε₂, smoothed by 0.1 eV, has peaks of 2.7 at 6.3 eV, 2.6 at 8.0 eV, 3.8 at 10.6 eV and 2.6 at 12.5 eV.", "The onsets share the error of HSE06's gap. In our tests on crystals other than halides to which it gave 4 to 6 eV, HSE06 missed 14 measured band gaps by 0.4 eV on average, nearly always too narrow, and 28 edges of absorption by as much, either way."]}, "run_times": {"this_property": ["HSE06 single point with band energies (12 atoms, 36 k-points, bands at 5 k-points): 31 s on 16 vCPUs (Intel Xeon).", "r²SCAN single point with independent-particle optics (12 atoms, 100 k-points, 95 bands, k·p interpolation between the k-points): 42 s on 4 vCPUs (Intel Xeon).", "r²SCAN single point with independent-particle optics (12 atoms, 100 k-points, 1 k-point for the optics, 26 empty bands): 12 s on 4 vCPUs (Intel Xeon).", "Together these used 12 vCPU-minutes."]}}